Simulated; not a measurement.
{"formula": "TiV3S8", "space_group": "P6_3mc", "property": "magnetic ground state among collinear orders", "method": {"name": "r²SCAN", "program": "dft", "known_error": "On metals of V to Ni other than oxides and halides in our tests, it told rightly whether a magnet has a net moment or is an antiferromagnet in 82 of 96, made strong magnets' net moments 14% too large on average, and gave moments to 13 of 22 that have no magnetic order. Its competing phases and elements may have used any of our builds. Put on one zero, their energies agreed within 0.13 meV per atom in nine of ten, but about one magnetic run in fifty ended in another state."}, "notes": ["The moments are spins alone, and a site's is that within a sphere whose radius is about 0.4 of its atom's shortest bond.", "A label such as S1 counts that element's sites, in the structure's order.", "The polarisation is averaged over about 0.1 eV.", "Moments that are too large can reverse the polarisation's sign, as they do in iron.", "In our tests r²SCAN made most magnetic metals' net moments too large, a few by over half. A weak moment can be several times too large, and even a large one may not be real."], "caution": "Some of these results are doubtful; see the notes after them.", "values": {"magnetic_order": "ferromagnetic", "kind_of_order_is_decided_in_this_method": false, "net_moment_μB_per_formula_unit": 3.0, "magnetisation_T": 0.16, "site_moments_μB": {"Ti": 0.1, "V": 1.1, "S1": -0.08, "S2": -0.08, "S3": -0.17, "S4": -0.07}, "spin_polarisation_at_fermi_level_percent": 91, "list_of_orders": [{"order": "parallel spins", "energy_meV_per_magnetic_atom": 0}, {"order": "spins opposed in none of the V–V pairs at 3.11 Å, none at 3.65 Å and half at 5.96 Å", "energy_meV_per_magnetic_atom": 2.1}, {"order": "spins opposed in none of the V–V pairs at 3.11 Å, none at 3.65 Å and all at 5.96 Å", "energy_meV_per_magnetic_atom": 2.9}, {"order": "spins opposed in none of the V–V pairs at 3.11 Å, 2/3 at 3.65 Å and 1/3 at 5.96 Å", "energy_meV_per_magnetic_atom": 22}, {"order": "spins opposed in all of the V–V pairs at 3.11 Å, all at 3.65 Å and 1/3 at 5.96 Å (0.3 to 1.2 μB on only 2/3 of the V)", "energy_meV_per_magnetic_atom": 107}]}, "structure": {"cell": {"a": 6.759, "c": 11.143}, "sites": [["Ti", "2b", "1/3", "2/3", 0], ["V", "6c", 0.1798, 0.8202, 0.2496], ["S", "2a", 0, 0, 0.1438], ["S", "2b", "1/3", "2/3", 0.3819], ["S", "6c", 0.1676, 0.8324, 0.8584], ["S", "6c", 0.5015, 0.4985, 0.6187]], "relaxed_in": "r²SCAN", "starting_structure": "a calculated one from the Alexandria database"}, "ground_state": {"method": "r²SCAN", "program": "dft", "energy_above_hull_meV_per_atom": 83}, "notes_on_the_results": {"notes": ["By their coarse meshes of k-points, the list's energies can be several meV off.", "Started from a learned potential's guess instead, DFT relaxes the crystal into another form, with space group P6_3mc and 18.44 Å³ per atom, which is 13 meV per atom lower, and which the energy above the hull doesn't count. That form is ferromagnetic, with moments of up to 1.04 μB within atomic spheres.", "The magnetic order is undecided, since the lowest states are too close to rank with confidence. One of them has opposed spins and no net moment, and the values are for another.", "This is the lowest state found from 16 collinear starts. The list's distances and energies, per V, are from rougher runs with fewer k-points, on the structure relaxed from parallel spins. With the full k-points, and relaxed only where that promised a gain, the best other state lies 2.3 meV per V higher. The list leaves out further states, from +22 up.", "The minority spin has a gap of 0.70 eV, with the Fermi level within 0.05 eV of its lower edge.", "The ground state's bands, in r²SCAN, touch or overlap only slightly, and that functional can close a real gap."]}}